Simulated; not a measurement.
{"formula": "BaCaMnSe3", "space_group": "Cmcm", "property": "electronic permittivity and Born charges", "method": {"name": "HSE06 perturbation theory, with the ions held, on the structure from r²SCAN+rVV10, in its magnetic order and averaged over that order's domains", "program": "dft", "known_error": "In our tests of HSE06 on 15 magnetic insulators, beside four in which it gave no value or didn't finish, the electronic permittivity was typically 6% from the measured one, and no crystal's mean error was much over 10%, except in two compounds of Eu, whose values were 20 and 51% too high."}, "notes": ["The indices and the reflectance, at normal incidence, hold well below the gap and above the vibrations, and the polarisability is by Clausius and Mossotti's relation. A single permittivity is a mean over directions, and the single index and the reflectance follow from the mean electronic permittivity. The principal indices are listed lowest first, and the birefringence is their spread.", "Tensors have x along a and y in the plane of a and b, and a Born tensor is that of the atom at its site's listed position, with a row for each direction of the field. An element's sites are numbered in the structure's order.", "The structure's stability wasn't tested in HSE06.", "The remaining notes are on the crystal's structure and ground state.", "Without a U, the gap in r²SCAN+rVV10 of a compound with moments on an open d shell can be several times too narrow.", "r²SCAN+rVV10 can choose the wrong magnetic order, or give one to a crystal that really has none."], "caution": "Some of these results are doubtful; see the notes after them.", "values": {"electronic_permittivity": 5.28, "refractive_index": 2.3, "principal_refractive_indices": [2.256, 2.313, 2.324], "birefringence": 0.068, "reflectance_below_the_gap": 0.155, "electronic_polarisability_Å3_per_formula_unit": 23.1, "electronic_permittivity_tensor": [[5.4, 0, 0], [0, 5.09, 0], [0, 0, 5.35]], "born_charges_e": [{"site": "Ba", "mean": 2.8, "tensor": [[2.73, 0, 0], [0, 3.16, 0], [0, 0, 2.5]]}, {"site": "Ca", "mean": 2.14, "tensor": [[2.36, 0, 0], [0, 1.65, 0.26], [0, 0.46, 2.42]]}, {"site": "Mn", "mean": 1.62, "tensor": [[1.81, 0, 0], [0, 1.29, 0], [0, 0, 1.75]]}, {"site": "Se1", "mean": -2.2, "tensor": [[-2.71, 0, 0], [0, -2.03, 0], [0, 0, -1.86]]}, {"site": "Se2", "mean": -2.18, "tensor": [[-2.09, 0, 0], [0, -2.03, 0.05], [0, 0.08, -2.4]]}]}, "structure": {"cell": {"a": 4.281, "b": 14.117, "c": 10.916}, "sites": [["Ba", "4c", 0, 0.2519, 0.25], ["Ca", "4a", 0, 0, 0], ["Mn", "4c", 0, 0.5313, 0.25], ["Se", "4c", 0, 0.9307, 0.25], ["Se", "8f", 0, 0.3635, 0.5675]], "relaxed_in": "r²SCAN+rVV10", "starting_structure": "a calculated one from the Open Quantum Materials Database"}, "ground_state": {"method": "r²SCAN+rVV10", "program": "dft", "energy_above_hull_meV_per_atom": 24, "magnetic_order": "antiferromagnetic"}, "notes_on_the_results": {"notes": ["Those differ slightly, which adds to the error of any difference between the runs, and can by itself fail a check.", "The field's k-mesh was a little too coarse. So HSE06's response is corrected by half of the change that PBEsol+U shows from that mesh to a converged one, since HSE06's electronic permittivity changed by about that share in our tests. Uncorrected, the mean electronic permittivity is 5.18."]}, "run_times": {"this_property": ["HSE06 single point (24 atoms, 8 k-points, spin-polarised): 49 s on 16 vCPUs (AMD EPYC).", "HSE06 DFPT permittivity and Born charges with their ground state (24 atoms, 8 k-points, spin-polarised): 71 min on 32 vCPUs (Intel Xeon).", "PBEsol+U single point (24 atoms, 20 k-points, spin-polarised): 29 s on 4 vCPUs (AMD EPYC).", "PBEsol+U single point (24 atoms, 60 k-points, spin-polarised): 19 s on 16 vCPUs (AMD EPYC).", "PBEsol+U single point with band energies, 3 runs (24 atoms, 60 k-points, spin-polarised): from 17 s (bands at 9 k-points) to 56 s (bands at 29 k-points) on 16 vCPUs (AMD EPYC), summing to 1.9 min.", "PBEsol+U DFPT permittivity and Born charges with their ground state (24 atoms, 8 k-points, spin-polarised): 3.9 min on 16 vCPUs (AMD EPYC).", "PBEsol+U DFPT permittivity and Born charges with their ground state (24 atoms, 24 k-points, further k-points of its own for the field's response, spin-polarised): 1.9 min on 16 vCPUs (AMD EPYC).", "Together these used 40 vCPU-hours."]}}